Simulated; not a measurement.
{"formula": "Pd12CuBi3", "space_group": "P4/mmm", "property": "plasma frequency and Fermi velocity", "method": {"name": "r²SCAN", "program": "The DFT code and BoltzTraP2 26.3.1", "known_error": "In our tests on 28 metals, its plasma frequencies missed the measured ones by 13% in the median and were mostly too high, most of all in the magnets Fe and FeSn, at 1.7 and 2.6 times the measured."}, "notes": ["BoltzTraP2 interpolated the bands from 1309 irreducible k-points. The sums over the Fermi surface are at 300 K, without spin–orbit coupling. The plasma frequency is Drude's, unscreened. All electrons are taken to have one mean free path λ, which isn't calculated. Correlations that make electrons heavier are left out."], "structure": {"cell": {"a": 4.056, "c": 16.011}, "sites": [["Pd", "1a", 0, 0, 0], ["Pd", "1b", 0, 0, 0.5], ["Pd", "2g", 0, 0, 0.2477], ["Pd", "4i", 0, 0.5, 0.1124], ["Pd", "4i", 0, 0.5, 0.3718], ["Cu", "1c", 0.5, 0.5, 0], ["Bi", "1d", 0.5, 0.5, 0.5], ["Bi", "2h", 0.5, 0.5, 0.2324]], "relaxed_in": "r²SCAN", "starting_structure": "a calculated one from the Alexandria database"}, "values": {"plasma_frequency_eV": 2.11, "rms_fermi_velocity_1e5_m_per_s": 2.52, "resistivity_times_mean_free_path_1e-16_ohm_m2": 34.2, "lowest_plasma_frequency_eV": 1.82, "highest_plasma_frequency_eV": 2.24, "resistivity_times_mean_free_path_along_best_axis_1e-16_ohm_m2": 31.2, "resistivity_times_mean_free_path_along_worst_axis_1e-16_ohm_m2": 42.3}, "ground_state": {"method": "r²SCAN", "program": "dft", "energy_above_hull_meV_per_atom": 10, "magnetic_order": "none"}, "notes_on_the_results": {"notes": ["The plasma frequency is 2.24 eV in the ab plane and 1.82 along c, with a root mean square of 2.11. On their own k-mesh, these sums have 0.44 states per eV and atom at the Fermi level.", "The resistivity times λ is 31.2 × 10⁻¹⁶ Ω m² in the ab plane and 42.3 along c, with a harmonic mean of 34.2."]}, "run_times": {"this_property": ["r²SCAN single point with band energies, 11 runs (16 atoms, 196 k-points): from 14 s (bands at 40 k-points) to 70 s (bands at 320 k-points) on 16 vCPUs, summing to 6.6 min.", "BoltzTraP2, band interpolation and Boltzmann transport, 5 runs (16 atoms): from 3 s (12 bands, 40 irreducible k-points) to 18 s (13 bands, 1,309 irreducible k-points) on 4 vCPUs (AMD EPYC), summing to 39 s.", "Together these used 1.8 vCPU-hours."]}}